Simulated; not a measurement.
{"formula": "LiCoBr3", "space_group": "Ama2", "property": "magnetic ground state among collinear orders", "method": {"name": "r²SCAN+U+rVV10 (U = 2.3 eV on Co)", "program": "dft", "known_error": "On oxides and halides with a U in our tests, it told rightly whether a magnet has a net moment or is an antiferromagnet in 158 of 184, missed measured ordered moments by 0.3 μB on average, and gave an order to 10 of 11 that really have none. Its competing phases and elements may have used any of our builds. Put on one zero, their energies agreed within 0.13 meV per atom in nine of ten, but about one magnetic run in fifty ended in another state."}, "notes": ["The moments are spins alone, and a site's is that within a sphere whose radius is about 0.4 of its atom's shortest bond.", "A label such as Br2 counts that element's sites, in the structure's order.", "In our tests on five chlorides and bromides, the gap in r²SCAN with a U was up to 1.5 eV too narrow."], "caution": "Some of these results are doubtful; see the notes after them.", "values": {"magnetic_order": "antiferromagnetic", "kind_of_order_is_decided_in_this_method": true, "net_moment_μB_per_formula_unit": 0.0, "site_moments_μB": {"Co": [2.59, -2.59], "Br2": [0.04, -0.04], "Br3": [0.04, -0.04]}, "list_of_orders": [{"order": "the ground state's order (spins opposed in all of the Co–Co pairs at 3.92 Å, half at 5.84 Å, none at 6.44 Å and half at 6.61 Å)", "energy_meV_per_magnetic_atom": -10.5}, {"order": "spins opposed in all of the Co–Co pairs at 3.92 Å, half at 5.84 Å, all at 6.44 Å and half at 6.61 Å", "energy_meV_per_magnetic_atom": -9.4}, {"order": "spins opposed in none of the Co–Co pairs at 3.92 Å, all at 5.84 Å, all at 6.44 Å and half at 6.61 Å", "energy_meV_per_magnetic_atom": -0.9}, {"order": "spins opposed in none of the Co–Co pairs at 3.92 Å, all at 5.84 Å, none at 6.44 Å and none at 6.61 Å", "energy_meV_per_magnetic_atom": -0.6}, {"order": "parallel spins", "energy_meV_per_magnetic_atom": 0}]}, "structure": {"cell": {"a": 3.915, "b": 21.849, "c": 6.439}, "sites": [["Li", "4b", 0.25, 0.178, 0], ["Co", "4b", 0.25, 0.3745, 0.057], ["Br", "4b", 0.25, 0.0731, 0.698], ["Br", "4b", 0.25, 0.2769, 0.2346], ["Br", "4b", 0.25, 0.3814, 0.6887]], "relaxed_in": "r²SCAN+U+rVV10 (U = 2.3 eV on Co)", "starting_structure": "a calculated one from the Alexandria database"}, "ground_state": {"method": "r²SCAN+U+rVV10", "program": "dft", "energy_above_hull_meV_per_atom": 51}, "notes_on_the_results": {"notes": ["By their coarse meshes of k-points, the list's energies can be several meV off.", "Spins are opposed in all of the Co–Co pairs at 3.92 Å. The spins form (100) layers 2.0 Å apart, two up and two down.", "This is the lowest state found from 14 collinear starts. The list's distances and energies, per Co, are from rougher runs with fewer k-points, on the structure relaxed from parallel spins. With the two compared states relaxed and with the full k-points, this state lies 10.7 meV per Co below parallel spins. The list leaves out further states, from −0.5 up.", "The electrons with a U may settle in several states, and this is the lowest that a search found in this cell."]}}